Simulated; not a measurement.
{"film": "amorphous In–Zn oxide (In:Zn = 1:3)", "defect": "none", "method": "Plane-wave PAW DFT in VASP 6.6.1, with the potentials In_d, Ga_d_GW, Zn, O and H, at 450 eV, in a periodic amorphous cell of about 72 metal atoms, made self-consistent at the one k-point (¼, ¼, ¼). Each run begins with a rough one in PBEsol, which in a charged cell gives a BRMIX warning, as it starts from neutral atoms. Every run is a single point at a structure that r²SCAN relaxed in our DFT code, in a cell that a learned potential had quenched. r²SCAN and LAK are meta-GGAs, and HSE06 is a screened hybrid. A quadrupole coupling, as NMR sees it, is C_Q = eQV_zz/h, where V_zz is the largest principal value in size of the electric field gradient at the nucleus, with the atoms at rest and no spin. η is that tensor's asymmetry, from 0 to 1, and near 1 the sign of C_Q means little. Q is 2.85783 for ²H, −25.58 for ¹⁷O, 772 for ¹¹⁵In, 107 for ⁷¹Ga and 122 for ⁶⁷Zn, in mb (Pyykkö, Mol. Phys. 116, 1328, 2018), the last good to 8%. The cores are frozen, so their polarisation is left out. Semicore r²SCAN frees the s and p shells under the metals' d shells, with their _sv_GW potentials at 520 eV. In, Ga and Zn count as bonded to O within 2.65, 2.35 and 2.5 Å, and to H within 2.45, 2.2 and 2.25, and H to O within 1.3.", "film's_making": "The film is modelled by 7 cubic, periodic and stoichiometric cells of 153 atoms, with no surface and no hydrogen of their own. A learned potential cooled each from a melt, at 30 K/ps from 1,900 to 700 K, at no pressure. Most compositions were cooled more slowly, but those like this one then tend to crystallise. 3 more of this film's cells were dropped for beginning to crystallise. r²SCAN relaxed the cells to zero pressure, though a cube keeps a shear stress of about 1 GPa, and aged them: it put a vacancy (neutral, and +2) or a proton at each O, or a hydride beside each metal atom, relaxed, undid that and relaxed again, and kept any form that was over 0.04 eV lower with no O–O or metal–metal bond. A wider search can still find lower ones. A sputtered or ALD film isn't made so, and its structure may differ.", "known_errors": "Against PySCF's r²SCAN with all electrons in 11 small molecules, the gradients at In, Ga and Zn were on average 10 to 12% too small with the usual potentials, and 2 to 4% with semicore ones, which free the next s and p shells. With either they were about 4% too small at O, and 3% too large at H. In four cells of amorphous InGaZnO₄, semicore potentials raised In's by 10%, Ga's by 9% and Zn's by 4%. No value here is corrected for that. In five defects' cells with the usual potentials, a cutoff of 600 eV or four k-points moved an element's in r²SCAN by under 1% on average. No larger cell was tried, and no second code has repeated a film.", "lab_check": "Against seven measured couplings of Zn, Ga and O in crystalline oxides and hydroxides, r²SCAN's median miss was 20%, which misses our bar of 15%, LAK's 20% and HSE06's 18%. r²SCAN's were 20 to 26% too small at three Ga, 43% at the one Zn, and up to 17% too large at three O. With semicore potentials, which we tried afterwards, its median miss was 18%. We found none at In or H, or in a film.", "series": "Quadrupole couplings: perfect cells of amorphous In–Zn oxide (In:Zn = 1:3)", "cell": {"name": "cell 7", "atoms": "In18 Zn54 O81", "side_Å": 12.42, "film's_density_g/cm³": 6.03}, "¹¹⁵In": {"columns": "the atom (and its neighbours), its shortest and longest bonds in Å, C_Q in MHz in r²SCAN, LAK, HSE06 and semicore r²SCAN, and η in r²SCAN", "rows": ["0 (5 O) 2.09 2.15 192 189 204 223 0.15", "1 (5 O) 2.06 2.25 -106 -104 -111 -121 0.97", "2 (6 O) 2.11 2.55 307 306 324 332 0.65", "3 (5 O) 2.10 2.20 -85 -85 -89 -88 0.33", "4 (5 O) 2.07 2.26 -198 -197 -209 -208 0.29", "5 (6 O) 2.14 2.30 -171 -170 -183 -190 0.32", "6 (5 O) 2.09 2.24 351 347 371 395 0.24", "7 (4 O) 2.04 2.08 -182 -181 -195 -204 0.73", "8 (6 O) 2.13 2.36 -104 -103 -108 -114 0.43", "9 (6 O) 2.14 2.32 86 85 91 90 0.46", "10 (5 O) 2.09 2.25 279 278 297 320 0.85", "11 (6 O) 2.10 2.36 -178 -177 -187 -188 0.62", "12 (5 O) 2.05 2.32 -198 -195 -210 -216 0.48", "13 (5 O) 2.06 2.19 178 177 185 193 0.11", "14 (5 O) 2.09 2.20 -125 -124 -132 -144 0.55", "15 (6 O) 2.03 2.30 205 204 214 214 0.69", "16 (5 O) 2.09 2.22 149 148 156 177 0.38", "17 (6 O) 2.09 2.47 -203 -203 -214 225 0.95"], "mean_size_of_C_Q_MHz": {"all": {"r²SCAN": 183, "LAK": 182, "HSE06": 193, "semicore r²SCAN": 202}, "the 10 with 5 O": {"r²SCAN": 186, "LAK": 184, "HSE06": 196, "semicore r²SCAN": 208}, "the 7 with 6 O": {"r²SCAN": 179, "LAK": 178, "HSE06": 189, "semicore r²SCAN": 193}}}, "⁶⁷Zn": {"columns": "the atom (and its neighbours), its shortest and longest bonds in Å, C_Q in MHz in r²SCAN, LAK, HSE06 and semicore r²SCAN, and η in r²SCAN", "rows": ["18 (5 O) 1.94 2.43 27.2 27.8 27.4 28.5 0.65", "19 (4 O) 1.92 2.06 -19.0 -19.3 -19.7 -20.1 0.47", "20 (5 O) 1.97 2.29 -20.9 -21.4 -21.4 -21.4 0.57", "21 (4 O) 1.91 2.10 -22.7 -23.0 -23.8 -23.5 0.57", "22 (4 O) 1.89 2.00 -16.2 -16.5 -16.8 -16.4 0.70", "23 (5 O) 1.94 2.44 23.6 24.1 24.1 24.2 0.66", "24 (4 O) 1.94 2.15 -13.5 -13.7 -13.9 -13.3 0.98", "25 (4 O) 1.92 2.04 -18.4 -18.7 -19.3 -19.7 0.82", "26 (4 O) 1.94 2.05 -15.6 -15.9 -16.4 -16.6 0.98", "27 (5 O) 1.93 2.45 29.4 30.0 29.6 29.7 0.28", "28 (4 O) 1.92 2.03 24.6 25.1 25.0 24.6 0.75", "29 (4 O) 1.92 2.00 16.9 17.2 17.3 17.6 0.69", "30 (4 O) 1.93 2.01 -15.5 -15.8 -16.2 -16.0 0.92", "31 (4 O) 1.94 2.03 -10.8 -11.0 -11.0 -11.5 0.36", "32 (4 O) 1.96 2.04 14.6 15.1 15.0 14.6 0.25", "33 (4 O) 1.91 1.97 -15.5 -15.7 -16.2 -14.9 0.77", "34 (4 O) 1.94 2.04 17.8 18.2 18.3 18.2 0.54", "35 (4 O) 1.86 2.48 39.2 39.9 40.1 40.9 0.71", "36 (4 O) 1.98 2.05 21.5 22.0 21.9 23.1 0.53", "37 (4 O) 2.00 2.06 33.1 33.9 33.1 35.4 0.11", "38 (4 O) 1.95 2.01 -12.1 -12.3 -12.5 -13.4 0.99", "39 (4 O) 1.93 2.14 20.4 20.9 20.9 21.8 0.76", "40 (5 O) 2.02 2.10 17.3 17.6 17.3 18.0 0.46", "41 (4 O) 1.90 2.03 16.7 17.1 17.3 16.4 0.94", "42 (5 O) 2.04 2.12 11.5 11.9 11.5 12.5 0.39", "43 (4 O) 1.98 2.03 10.2 10.4 10.4 11.3 0.93", "44 (4 O) 1.93 2.04 16.9 17.3 17.2 17.0 0.51", "45 (4 O) 1.92 2.01 14.4 14.7 14.8 14.8 0.88", "46 (4 O) 1.96 2.03 -17.3 -17.6 -17.9 -17.9 0.39", "47 (4 O) 1.89 2.09 24.9 25.3 25.4 25.4 0.66", "48 (4 O) 1.92 2.04 -18.4 -18.7 -19.0 -19.6 0.88", "49 (4 O) 1.98 2.05 29.4 30.0 29.4 32.1 0.21", "50 (4 O) 1.93 2.00 17.3 17.6 17.7 17.8 0.13", "51 (5 O) 2.01 2.31 11.5 11.7 11.6 11.7 0.51", "52 (3 O) 1.86 1.98 44.6 45.3 45.6 46.5 0.66", "53 (4 O) 1.95 2.00 -6.6 -6.8 -7.0 -6.8 0.27", "54 (4 O) 1.90 1.98 -14.6 -14.8 -15.5 -14.7 0.72", "55 (4 O) 1.93 2.02 17.6 18.0 17.8 17.4 0.52", "56 (4 O) 1.95 2.07 -20.2 -20.5 -21.1 -21.1 0.57", "57 (5 O) 1.96 2.13 10.3 10.5 10.5 10.0 0.90", "58 (4 O) 1.95 2.00 17.0 17.4 17.4 17.4 0.40", "59 (4 O) 1.91 2.02 -14.4 -14.6 -15.2 -15.4 0.77", "60 (4 O) 1.97 2.02 11.8 12.1 -12.2 11.9 0.99", "61 (4 O) 1.91 2.00 -15.4 -15.6 -16.0 -16.2 0.56", "62 (4 O) 1.89 2.07 -21.5 -21.7 -22.5 -22.4 0.73", "63 (4 O) 1.87 2.07 -21.9 -22.2 -23.0 -23.3 0.69", "64 (4 O) 1.92 2.00 16.5 16.9 16.8 16.3 0.49", "65 (4 O) 1.95 2.04 17.7 18.1 18.0 18.7 0.38", "66 (4 O) 1.93 2.10 -22.6 -22.9 -23.7 -22.9 0.75", "67 (4 O) 1.96 2.01 -17.3 -17.5 -18.0 -18.2 0.96", "68 (4 O) 1.87 2.03 -22.5 -22.7 -23.5 -22.7 0.62", "69 (4 O) 1.91 2.03 -15.8 -16.1 -16.7 -15.4 0.81", "70 (4 O) 1.90 2.03 -14.9 -15.2 -15.4 -15.6 0.91", "71 (4 O) 1.89 2.05 -22.9 -23.2 -23.7 -22.9 0.65"], "mean_size_of_C_Q_MHz": {"all": {"r²SCAN": 18.9, "LAK": 19.3, "HSE06": 19.4, "semicore r²SCAN": 19.5}, "the 45 with 4 O": {"r²SCAN": 18.3, "LAK": 18.7, "HSE06": 18.9, "semicore r²SCAN": 19.0}, "the 8 with 5 O": {"r²SCAN": 19.0, "LAK": 19.4, "HSE06": 19.2, "semicore r²SCAN": 19.5}}}, "¹⁷O": {"columns": "the atom (and its neighbours), its shortest and longest bonds in Å, C_Q in MHz in r²SCAN, LAK, HSE06 and semicore r²SCAN, and η in r²SCAN", "rows": ["72 (Zn4) 1.93 2.00 -1.59 -1.53 -1.59 -1.57 0.39", "73 (In2Zn2) 1.96 2.16 1.76 1.57 1.93 1.77 0.70", "74 (In2Zn2) 1.93 2.55 -2.43 -2.27 -2.64 -2.43 0.77", "75 (In2Zn2) 1.89 2.43 3.49 3.25 3.70 3.48 0.52", "76 (InZn3) 1.90 2.44 3.30 3.00 3.46 3.30 0.15", "77 (Zn4) 1.91 1.99 2.98 2.78 3.10 2.96 0.51", "78 (Zn4) 1.94 2.05 2.16 2.11 2.18 2.15 0.54", "79 (InZn3) 1.95 2.25 -2.61 -2.55 -2.65 -2.60 0.45", "80 (InZn3) 1.91 2.17 1.94 1.79 2.06 1.94 0.56", "81 (InZn3) 1.89 2.10 -3.84 -3.68 -4.00 -3.83 0.43", "82 (InZn3) 1.96 2.14 1.75 1.58 1.89 1.75 0.63", "83 (InZn3) 1.95 2.14 1.70 1.53 1.81 1.70 0.75", "84 (Zn3) 1.87 1.91 4.28 3.91 4.53 4.29 0.49", "85 (Zn4) 1.92 2.07 -2.12 -1.98 -2.17 -2.11 0.90", "86 (In3) 2.03 2.10 3.87 3.55 4.12 3.86 0.36", "87 (InZn3) 1.97 2.07 -3.35 -3.15 -3.58 -3.34 0.45", "88 (In3Zn) 1.95 2.32 2.14 2.04 2.24 2.13 0.71", "89 (In2Zn2) 2.01 2.16 -3.52 -3.35 -3.67 -3.48 0.36", "90 (In3Zn) 2.07 2.45 4.17 3.75 4.49 4.16 0.79", "91 (In2Zn2) 2.04 2.23 -3.41 -3.21 -3.68 -3.40 0.56", "92 (InZn3) 1.96 2.13 3.34 2.98 3.59 3.33 0.86", "93 (In2Zn2) 1.99 2.29 2.65 2.49 2.80 2.64 0.59", "94 (InZn3) 1.91 2.13 -1.95 -1.89 2.05 -1.95 0.95", "95 (Zn4) 1.96 2.01 -1.45 -1.45 -1.50 -1.45 0.26", "96 (InZn2) 1.95 2.12 -2.30 -2.24 2.31 -2.27 0.97", "97 (InZn3) 1.91 2.32 -3.59 -3.46 -3.70 -3.59 0.09", "98 (In2Zn2) 1.96 2.28 3.03 2.94 3.03 2.98 0.78", "99 (InZn3) 1.93 2.18 -1.43 -1.38 -1.48 -1.43 0.84", "100 (In2Zn2) 1.92 2.23 -1.70 -1.68 -1.65 -1.68 0.84", "101 (Zn4) 1.92 2.12 1.81 1.75 1.83 1.80 0.52", "102 (InZn3) 1.86 2.20 3.80 3.56 3.97 3.79 0.57", "103 (InZn3) 2.00 2.08 -1.75 -1.69 -1.94 -1.75 0.96", "104 (Zn4) 1.91 2.01 -2.05 -1.98 -2.08 -2.04 0.15", "105 (InZn3) 1.98 2.20 -1.70 -1.61 -1.83 -1.70 0.48", "106 (Zn4) 1.86 2.04 1.66 1.57 1.70 1.67 0.59", "107 (In2Zn2) 1.95 2.31 1.75 1.61 1.88 1.75 0.45", "108 (InZn3) 1.87 2.23 -2.71 -2.55 -2.76 -2.70 0.95", "109 (InZn3) 1.97 2.17 -3.79 -3.62 -3.99 -3.77 0.53", "110 (InZn3) 1.98 2.20 3.52 3.36 3.69 3.52 0.74", "111 (InZn3) 1.96 2.23 -2.21 -2.07 -2.27 -2.20 0.61", "112 (InZn3) 1.95 2.09 2.16 2.04 2.28 2.16 0.58", "113 (Zn4) 1.90 2.05 1.61 1.59 1.61 1.60 0.85", "114 (In3Zn) 1.98 2.26 2.27 2.11 2.40 2.26 0.92", "115 (InZn3) 1.95 2.48 4.27 4.06 4.44 4.25 0.53", "116 (In2Zn2) 1.97 2.25 1.57 1.48 1.70 1.58 0.61", "117 (In3Zn) 2.09 2.21 2.75 2.57 2.98 2.75 0.85", "118 (InZn3) 2.00 2.15 3.44 3.23 3.58 3.42 0.44", "119 (InZn3) 1.97 2.18 3.57 3.37 3.74 3.55 0.37", "120 (InZn2) 1.93 2.09 -3.40 -3.31 -3.57 -3.38 0.56", "121 (InZn3) 1.98 2.12 2.89 2.73 2.96 2.88 0.04", "122 (In3Zn) 2.00 2.36 -2.12 -1.96 -2.27 -2.13 0.22", "123 (Zn4) 1.97 2.00 -2.09 -2.01 -2.13 -2.08 0.79", "124 (In3Zn) 1.95 2.31 2.46 2.38 2.55 2.45 0.69", "125 (Zn4) 1.89 2.04 3.73 3.55 3.88 3.71 0.27", "126 (InZn3) 1.92 2.13 -1.96 -1.80 -2.08 -1.95 0.78", "127 (In3) 2.06 2.12 4.55 4.09 4.90 4.56 0.81", "128 (In2Zn2) 1.91 2.22 3.90 3.71 4.07 3.89 0.66", "129 (InZn3) 1.96 2.18 -2.20 -2.11 -2.31 -2.19 0.84", "130 (InZn3) 1.94 2.15 -1.60 -1.52 -1.70 -1.60 0.65", "131 (InZn3) 1.98 2.06 1.32 1.21 1.44 1.32 0.96", "132 (Zn4) 1.95 2.09 1.91 1.80 1.99 1.91 0.62", "133 (InZn3) 1.93 2.25 -0.67 0.59 -0.77 -0.68 0.85", "134 (In2Zn2) 1.98 2.23 2.03 2.04 2.04 2.02 0.48", "135 (InZn2) 1.92 2.05 3.58 3.35 3.72 3.57 0.51", "136 (Zn4) 1.93 2.07 -1.39 -1.35 -1.42 -1.39 0.49", "137 (InZn3) 1.95 2.11 -1.77 -1.76 -1.73 -1.75 0.70", "138 (InZn4) 1.99 2.31 1.99 1.91 2.06 1.97 0.28", "139 (In2Zn2) 1.95 2.18 3.70 3.44 3.90 3.69 0.20", "140 (InZn2) 1.94 2.09 -4.71 -4.49 -4.98 -4.70 0.57", "141 (In3Zn) 1.97 2.36 4.10 3.87 4.27 4.08 0.38", "142 (Zn4) 1.94 2.04 -1.63 -1.53 -1.68 -1.62 0.85", "143 (In3Zn) 1.92 2.28 -1.78 -1.63 -1.85 -1.77 0.65", "144 (In2Zn2) 1.96 2.47 1.65 1.55 -1.76 1.64 0.94", "145 (Zn5) 2.00 2.19 1.57 1.52 1.63 1.57 0.84", "146 (InZn3) 1.97 2.09 3.53 3.31 3.68 3.52 0.48", "147 (InZn3) 2.02 2.36 1.46 1.42 -1.49 1.45 0.97", "148 (Zn4) 1.93 2.03 -2.09 -2.02 -2.14 -2.07 0.62", "149 (InZn3) 1.90 2.16 3.54 3.32 3.69 3.53 0.63", "150 (Zn4) 2.00 2.15 -1.91 -1.79 -2.03 -1.89 0.69", "151 (Zn4) 1.95 2.02 -1.57 -1.49 -1.62 -1.56 0.66", "152 (InZn3) 2.00 2.06 2.59 2.42 2.75 2.58 0.54"], "mean_size_of_C_Q_MHz": {"all": {"r²SCAN": 2.56, "LAK": 2.42, "HSE06": 2.68, "semicore r²SCAN": 2.55}, "the 7 with 3 metals": {"r²SCAN": 3.81, "LAK": 3.56, "HSE06": 4.02, "semicore r²SCAN": 3.8}, "the 72 with 4 metals": {"r²SCAN": 2.46, "LAK": 2.33, "HSE06": 2.58, "semicore r²SCAN": 2.45}}}, "run_times": ["r²SCAN ground state, with core levels and field gradients, in VASP (153 atoms): 355 s on 16 vCPUs (Intel Xeon).", "LAK ground state, with core levels and field gradients, in VASP (153 atoms): 480 s on 16 vCPUs (Intel Xeon).", "HSE06 ground state, with core levels and field gradients, in VASP (153 atoms): 2,401 s on 16 vCPUs (Intel Xeon).", "semicore r²SCAN ground state, with core levels and field gradients, in VASP (153 atoms): 2,039 s on 16 vCPUs (Intel Xeon)."]}